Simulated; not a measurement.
{"formula": "MgSeO4", "space_group": "Cmcm", "property": "point defect", "of": {"defect": "Cu on Mg's site"}, "method": {"name": "r²SCAN supercell at one k-point, searched from several starting structures in PBEsol, relaxed in VASP, given its energies by single points in our DFT code, corrected for its size, and set against HSE06's band edges", "program": "VASP 6.6.1 for the supercells' structures, with our DFT code for their energies, our DFT code for the band edges and the permittivity, and pydefect 0.10.1 for the correction", "known_error": "Twenty-nine levels of Ti to Cu, nearly all in tetrahedral semiconductors, were 0.2 eV from measured ones on average, but both in gaps of over 3.5 eV were 0.8 too high; formation energies were 0.5 eV off for Schottky and Frenkel pairs, nearly all in halides, and a like calculation of neutral oxygen vacancies was 0.8 eV off. All those tests but the oxygen vacancies' had VASP's energies for the supercells, and not our DFT code's. The cells weren't relaxed again in our DFT code, which would usually change the energies only slightly. A capture's relaxation and emission peak are more sensitive to that."}, "notes": ["Charges from +1 to −3 were calculated, in a supercell of 96 atoms whose images lie 10.9 Å apart. There, at one mean-value k-point, away from Γ, VASP relaxed 16 defect structures with PBEsol, and then, with r²SCAN, the best at each charge that the defect held. A relaxation stops, often at its first step in the second functional, once it is predicted to gain under 4 meV more in the first or 8 meV in the second, and that gain is counted. One that runs out of steps may have up to 50 meV left. The size correction (after Kumagai and Oba) uses a static permittivity of 5.5 to 9.4 by axis.", "Where Cu has a partly filled d or f shell, its levels are less sure, since r²SCAN misplaces such a shell.", "Each charge's spin was chosen at a k-point that splits degenerate levels, and in PBEsol unless another came close there, so a higher one may be the true one. Only the nearest neighbours are listed, so longer bonds may be left out. HSE06 often makes so wide a gap too narrow, by a few tenths of an eV or, in the widest, by over 2 eV, so levels may lie further from one edge or both than is given, and one just inside the true gap may be missed. The edges' error also passes into the formation energies of charged states, and of those with a shallow or localised carrier.", "The remaining notes are on the crystal's structure and ground state.", "The gap in r²SCAN is typically 20 to 30% too narrow, by our tests."], "caution": "Some of these results are doubtful; see the notes after them.", "structure": {"cell": {"a": 5.441, "b": 8.197, "c": 6.504}, "sites": [["Mg", "4a", 0, 0, 0], ["Se", "4c", 0, 0.3517, 0.25], ["O", "8f", 0, 0.2444, 0.0406], ["O", "8g", 0.2472, 0.4717, 0.25]], "relaxed_in": "r²SCAN", "starting_structure": "a calculated one from the Materials Project"}, "values": {"host_band_gap_eV": 5.34, "stable_charges": [1, 0, -1], "transition_levels": [{"charges": "+1/0", "above_valence_band_eV": 1.08, "below_conduction_band_eV": 4.26}, {"charges": "0/-1", "above_valence_band_eV": 3.9, "below_conduction_band_eV": 1.44}], "formation_energy_with_fermi_level_at_valence_band_top_eV": {"+1": -0.69, "0": 0.39, "-1": 4.3}, "formation_energy_with_fermi_level_in_mid_gap_eV": 0.39, "growth_for_these_energies": {"chemical_potentials_from_elements_at_0_K_eV": {"Cu": -1.12, "Mg": -6.13}, "in_equilibrium_with": ["solid MgSeO₃ (structure by analogy)", "solid CuSeO₃ from the Materials Project"]}, "unpaired_electrons": {"+1": 2, "0": 1, "-1": 0}, "capture_of_a_carrier": {"charge_before": -1, "captures": "hole", "zero_phonon_line_eV": 3.91, "relaxation_energy_eV": 0.66, "mean_phonon_energy_meV": 77, "huang_rhys_factor": 8.5, "classical_barrier_to_nonradiative_capture_eV": 3.99, "emission_peak_if_radiative_eV": 3.25, "emission_width_at_300_K_eV": 0.56}}, "ground_state": {"method": "r²SCAN", "program": "our DFT code", "energy_above_hull_meV_per_atom": 0, "magnetic_order": "none"}, "notes_on_the_results": {"notes": ["Aligned by the mean electrostatic potential, HSE06's valence-band top lies 0.88 eV below r²SCAN's, and its conduction-band bottom 0.48 eV above r²SCAN's, whose gap is 3.99 eV with the supercell's settings. Unless it is said below, a deep level stays put while those edges move, so its depth changes by that edge's shift.", "The formation energies and levels are from single points in our DFT code with r²SCAN, at the same k-point, on the structures that VASP relaxed: the perfect cell's and the defect's at charges of +1, 0 and −1. The elements' energies are our DFT code's too, as the chemical potentials are. The structures, the spins, the orbitals that decide which states count and the relaxation that follows a capture are VASP's. So are r²SCAN's own gap and band edges above, and the energy by which the perfect crystal traps a carrier, which therefore compares only roughly with the energies here.", "At a charge of −1, it has 6 O at 2.00 to 2.23 Å, where Mg had 6 O at 2.02 to 2.14 Å. At a charge of 0, with one unpaired electron and 75% of the atoms' spin on one Cu, it has 6 O at 1.93 to 2.19 Å, where Mg had 6 O at 2.02 to 2.14 Å. At a charge of +1, with two unpaired electrons and 50% of the atoms' spin on one Cu, it has 6 O at 1.95 to 2.08 Å, where Mg had 6 O at 2.02 to 2.14 Å.", "By these energies the crystal can't form from O₂ at 1000 K and 1 bar (−1.10 eV for O), so the growth that needs the least of that gas is taken, whether or not it is the best.", "At a charge of −1 the defect can capture a hole from the valence-band top, which frees 3.91 eV. The atoms then move, by 1.5 amu^½ Å in mass-weighted distance, and give 0.66 eV to phonons, so the emission peaks at 3.25 eV. Of that relaxation, 0.37 eV is the correction for the cell's size, mostly for the ions' polarisation beyond it. The motion and its forces are only those within the cell. By the forces that set off that motion, the phonons' mean energy is 77 meV, and so the Huang–Rhys factor is 8.5. That makes the band 0.53 eV wide at half its height in the cold, and 0.56 eV at 300 K. The two states' parabolas cross 4.0 eV up, which is the classical barrier to capture without light. Any error in HSE06's gap passes into these energies. Stiff modes rule the phonons' mean energy, so the Huang–Rhys factor is a lower bound. This isn't the light of a transition within Cu's own d or f shells, which wasn't calculated. The hole is taken from its band's edge, though by this method it first traps itself in this crystal, by 0.73 eV, which would lower the zero-phonon line by as much. In our tests in GaN, this method's emission peaks were 0.15 to 0.9 eV too low.", "With the Fermi level less than 0.69 eV above the valence-band top, or less than 1.04 eV below the conduction-band bottom, its energy is below zero, so it would form until it had pushed the Fermi level back."]}, "run_times": {"this_property": ["Our DFT code, r²SCAN single point, 5 runs: from 7 s (12 atoms, 60 k-points) to 1.9 min (96 atoms, 1 k-point, spin-polarised, charged cell) on 4 vCPUs, summing to 5.2 min.", "Our DFT code, HSE06 single point with band energies (12 atoms, 45 k-points, bands at 2 k-points): 25 s on 16 vCPUs (AMD EPYC).", "Our DFT code, r²SCAN single point with band energies (12 atoms, 180 k-points, bands at 4 k-points): 11 s on 4 vCPUs (AMD EPYC).", "Our DFT code, r²SCAN DFPT Γ-point phonons, permittivity and Born charges with their ground state (12 atoms, 60 k-points, further k-points of its own for the field's response): 22 s on 16 vCPUs (AMD EPYC).", "pydefect, finite-size charge corrections, 17 runs: 2 to 4 s each on 4 vCPUs, summing to 40 s.", "Its runs, timed or not, include those on the perfect crystal, and any on an element, but not those behind its hull of competing phases."]}}